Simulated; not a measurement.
{"formula": "NiPtGeO6", "space_group": "P-31c", "property": "phonon spectrum", "method": {"name": "harmonic phonons by finite displacements in r²SCAN+U", "program": "The DFT code for the forces and phonopy 4.13 for the interpolation, with our own scripts for the force constants and sums", "known_error": "In our tests on crystals that r²SCAN makes magnetic metals, the highest optical frequency at Γ, without any longitudinal shift, was typically 4% from the measured one and at worst 19% (12 crystals), but it gave a stable ferromagnet (hcp Co) a large imaginary mode in two programs."}, "notes": ["The force constants are from frozen waves at 4 distinct wavevectors, on a superlattice that is at least 10 Å across.", "The electrons are smeared by 0.15 eV, which weakens any anomaly that comes from the Fermi surface.", "The sums over the modes are given whether or not the crystal survives to each temperature, and leave out anharmonicity, thermal expansion, the electrons' part and the spins' part.", "The k-points can move a metal's low modes far: in our tests a denser mesh raised one by half in one metal, and made a large imaginary one real in another.", "An instability that the Fermi surface causes between the calculated wavevectors could be missed, as could a weak one to a uniform strain.", "The Debye temperature is that of a Debye spectrum with the same mean frequency, and can lie far from the usual one, which rests on the sound waves.", "The dispersion's lines are in the reciprocal axes of the conventional cell, and run from Γ up to the wave that doubles the primitive cell. A point with * is interpolated, which is least sure for the lowest branches, and can make a real mode imaginary.", "The values leave out spin–orbit coupling.", "The remaining notes are on the crystal's structure and ground state.", "The magnetic orders were compared without spin–orbit coupling, which is strong on Pt, and can change which is lowest.", "r²SCAN+U can choose the wrong magnetic order, or give one to a crystal that really has none."], "caution": "Some of these results are doubtful; see the notes after them.", "values": {"has_imaginary_modes": false, "highest_frequency_cm-1": 683, "optical_frequencies_at_gamma_cm-1": [89, 89, 113, 170, 173, 185, 185, 195, 208, 208, 210, 233, 233, 263, 263, 302, 302, 310, 314, 314, 325, 346, 346, 354, 363, 363, 401, 483, 483, 504, 504, 517, 534, 541, 541, 555, 555, 593, 593, 609, 609, 610, 617, 627, 632, 632, 634, 648, 664, 668, 668], "frequencies_at_zone_boundary_cm-1": {"A": [59, 59, 59, 59, 85, 85, 163, 163, 203, 203, 203, 203, 207, 207, 245, 245, 245, 245, 310, 310, 310, 310, 316, 316, 354, 354, 354, 354, 378, 378, 494, 494, 494, 494, 527, 527, 547, 547, 547, 547, 597, 597, 597, 597, 616, 616, 625, 625, 655, 655, 655, 655, 661, 661], "M": [98, 103, 111, 114, 132, 152, 162, 173, 174, 180, 189, 192, 210, 216, 236, 242, 243, 273, 277, 287, 295, 296, 298, 310, 312, 313, 341, 354, 376, 396, 472, 496, 498, 499, 528, 532, 556, 558, 560, 565, 586, 588, 596, 597, 603, 617, 618, 619, 648, 651, 654, 656, 665, 676], "L": [106, 106, 109, 109, 138, 138, 174, 174, 181, 181, 186, 186, 209, 209, 240, 240, 259, 259, 280, 280, 294, 294, 295, 295, 319, 319, 346, 346, 393, 393, 484, 484, 500, 500, 531, 531, 561, 561, 569, 569, 589, 589, 590, 590, 604, 604, 624, 624, 648, 648, 653, 653, 673, 673]}, "dispersion_cm-1": {"(ζ, 0, 0)": {"ζ = 0": [0, 0, 0, 89, 89, 113, 170, 173, 185, 185, 195, 208, 208, 210, 233, 233, 263, 263, 302, 302, 310, 314, 314, 325, 346, 346, 354, 363, 363, 401, 483, 483, 504, 504, 517, 534, 541, 541, 555, 555, 593, 593, 609, 609, 610, 617, 627, 632, 632, 634, 649, 664, 668, 668], "ζ = 1/4*": [59, 70, 101, 111, 120, 123, 150, 162, 188, 193, 194, 200, 203, 209, 231, 234, 264, 270, 291, 293, 302, 307, 311, 314, 323, 337, 344, 346, 385, 393, 484, 491, 491, 501, 525, 531, 550, 550, 559, 567, 584, 589, 602, 603, 604, 619, 621, 626, 641, 642, 648, 661, 670, 673], "ζ = 1/2": [98, 103, 111, 114, 132, 152, 162, 173, 174, 180, 189, 192, 210, 216, 236, 242, 243, 273, 277, 287, 295, 296, 298, 310, 312, 313, 341, 354, 376, 396, 472, 496, 498, 499, 528, 532, 556, 558, 560, 565, 586, 588, 596, 597, 603, 617, 618, 619, 648, 651, 654, 656, 665, 676]}, "(ζ, ζ, 0)": {"ζ = 0": [0, 0, 0, 89, 89, 113, 170, 173, 185, 185, 195, 208, 208, 210, 233, 233, 263, 263, 302, 302, 310, 314, 314, 325, 346, 346, 354, 363, 363, 401, 483, 483, 504, 504, 517, 534, 541, 541, 555, 555, 593, 593, 609, 609, 610, 617, 627, 632, 632, 634, 649, 664, 668, 668], "ζ = 1/3*": [110, 110, 122, 125, 138, 138, 157, 157, 182, 183, 192, 192, 211, 211, 236, 236, 246, 274, 280, 284, 284, 293, 306, 306, 311, 311, 349, 349, 375, 382, 483, 492, 502, 502, 528, 528, 550, 558, 569, 569, 578, 591, 591, 600, 600, 614, 618, 618, 653, 653, 653, 656, 656, 679], "ζ = 1/2": [98, 103, 111, 114, 132, 152, 162, 173, 174, 180, 189, 192, 210, 216, 236, 242, 243, 273, 277, 287, 295, 296, 298, 310, 312, 313, 341, 354, 376, 396, 472, 496, 498, 499, 528, 532, 556, 558, 560, 565, 586, 588, 596, 597, 603, 617, 618, 619, 648, 651, 654, 656, 665, 676]}, "(0, 0, ζ)": {"ζ = 0": [0, 0, 0, 89, 89, 113, 170, 173, 185, 185, 195, 208, 208, 210, 233, 233, 263, 263, 302, 302, 310, 314, 314, 325, 346, 346, 354, 363, 363, 401, 483, 483, 504, 504, 517, 534, 541, 541, 555, 555, 593, 593, 609, 609, 610, 617, 627, 632, 632, 634, 649, 664, 668, 668], "ζ = 1/4*": [31, 31, 46, 80, 80, 108, 166, 167, 192, 192, 201, 208, 208, 209, 235, 235, 258, 258, 304, 304, 312, 314, 314, 322, 348, 348, 360, 360, 361, 394, 486, 486, 501, 501, 520, 532, 542, 542, 553, 553, 594, 594, 604, 604, 611, 620, 624, 630, 641, 641, 654, 664, 665, 665], "ζ = 1/2": [59, 59, 59, 59, 85, 85, 163, 163, 203, 203, 203, 203, 207, 207, 245, 245, 245, 245, 310, 310, 310, 310, 316, 316, 354, 354, 354, 354, 378, 378, 494, 494, 494, 494, 527, 527, 547, 547, 547, 547, 597, 597, 597, 597, 616, 616, 625, 625, 655, 655, 655, 655, 661, 661]}}, "density_of_states": {"bin_width_cm-1": 40, "percent_of_modes": [0, 1, 6, 5, 9, 6, 6, 11, 6, 3, 0, 1, 7, 7, 11, 8, 11, 0]}, "mean_frequency_cm-1": 390, "mean_frequency_by_element_cm-1": {"Ni": 202, "Pt": 205, "Ge": 240, "O": 478}, "debye_temperature_of_the_mean_frequency_K": 749, "widest_gap_cm-1": 61, "branch_groups": [{"branches": 14, "range_cm-1": [0, 217], "kinetic_energy_percent": {"Ni": 37, "Pt": 30, "Ge": 20, "O": 14}}, {"branches": 16, "range_cm-1": [226, 411], "kinetic_energy_percent": {"O": 70, "Ge": 17}}, {"branches": 4, "range_cm-1": [472, 505], "kinetic_energy_percent": {"O": 98}}, {"branches": 2, "range_cm-1": [517, 534], "kinetic_energy_percent": {"O": 90}}, {"branches": 18, "range_cm-1": [541, 683], "kinetic_energy_percent": {"O": 95}}], "zero_point_energy_meV_per_atom": 72.6, "vibrational_free_energy_meV_per_atom": {"50 K": 73, "100 K": 71, "200 K": 64, "298 K": 50, "600 K": -27, "1000 K": -185}, "vibrational_entropy_J_per_K_mol_atoms": {"50 K": 0.8, "100 K": 3.5, "200 K": 10.4, "298 K": 16.9, "600 K": 31.5, "1000 K": 43.6}, "isochoric_heat_capacity_J_per_K_mol_atoms": {"50 K": 2.0, "100 K": 6.4, "200 K": 13.9, "298 K": 18.3, "600 K": 22.9, "1000 K": 24.2}, "isochoric_specific_heat_at_298_K_J_per_g_K": 0.389, "mean_on_site_force_constant_N_per_m": {"Ni": 152, "Pt": 742, "Ge": 311, "O": 238}, "rms_displacement_along_one_axis_at_298_K_Å": {"Ni": 0.066, "Pt": 0.052, "Ge": 0.062, "O": 0.072}, "rms_displacement_along_one_axis_at_0_K_Å": {"Ni": 0.039, "Pt": 0.025, "Ge": 0.035, "O": 0.052}, "rms_displacement_by_axis_at_298_K_Å": {"Ni": {"c": 0.068, "perpendicular to c": 0.065}, "Pt": {"c": 0.058, "perpendicular to c": 0.048}, "Ge": {"c": 0.068, "perpendicular to c": 0.058}, "O": {"c": 0.076, "perpendicular to c": 0.069}}}, "structure": {"cell": {"a": 5.021, "c": 8.45}, "sites": [["Ni", "2b", 0, 0, 0], ["Pt", "2c", "1/3", "2/3", 0.25], ["Ge", "2d", "2/3", "1/3", 0.25], ["O", "12i", 0.0121, 0.353, 0.6309]], "relaxed_in": "r²SCAN+U (U = 2.4 eV on Ni)", "starting_structure": "a calculated one from the Alexandria database"}, "ground_state": {"method": "r²SCAN+U", "program": "dft", "energy_above_hull_meV_per_atom": 113, "magnetic_order": "ferromagnetic"}, "notes_on_the_results": {"notes": ["The zone's boundary is listed only where a wave doubles the cell. The softest mode there has 50% of its kinetic energy on Pt, 22% on O and 19% on Ge, and moves the atoms mostly perpendicular to c.", "It's calculated as a metal, without LO–TO splitting, so if the real crystal has a gap, the top of each band of modes may be too low.", "The forces are those of its calculated ferromagnetic order at 0 K.", "The remaining notes are on the crystal's structure and ground state.", "The Ni ions lie on a symmetry axis and, by a rough count from the net moment, may have their d level partly filled. Uniform strains that split it led to no clearly lower state, but no run started from a Jahn–Teller distortion that alternates from ion to ion. So r²SCAN+U could have missed a gap that needs such a distortion, or an order of the orbitals or charges.", "The crystal comes out as a metal with its U, which suits insulators: a U favours moments, and an order of charges or orbitals that would open a gap can be missed."]}, "run_times": {"this_property": ["r²SCAN+U single point, 48 runs (spin-polarised): from 22 s (18 atoms, 384 k-points) to 4.2 min (36 atoms, 192 k-points) on 16 vCPUs (AMD EPYC), summing to 2.3 h.", "phonopy, phonon spectrum and thermal properties from given force constants (18 atoms): 3 s on 4 vCPUs (AMD EPYC).", "phonopy, phonon density of states from given force constants (18 atoms): 2 s on 4 vCPUs (AMD EPYC).", "phonopy, phonon dispersion from given force constants (18 atoms): 2 s on 4 vCPUs (AMD EPYC).", "Together these used 37 vCPU-hours."]}}